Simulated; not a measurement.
{"formula": "Nb3Fe8Zn", "space_group": "R3m", "property": "electric field gradients and quadrupole couplings", "method": {"name": "r²SCAN", "program": "dft", "known_error": "In our tests on 74 crystals, none a known magnet or with a U, 83 quadrupole couplings lay typically 10% from the measured ones, but small ones can be far off, and in four salts with nearly degenerate d orbitals Fe's Mössbauer splittings were mostly 1.6 to 3 times too large."}, "notes": ["The gradients are for atoms at rest. Vzz is the tensor's principal value of largest size. A coupling is the size of eQVzz/h, for the isotope's tabulated quadrupole moment Q (Stone, IAEA, INDC(NDS)-0833, 2021). A site's number counts its element's sites in the structure's order.", "The gradients are those of the magnetic state, whose order, uneven filling of the orbitals or slight distortion can give a site a gradient or an asymmetry that the structure's symmetry forbids. Where it makes a site's atoms differ, the largest is given. An NQR line leaves out the hyperfine field of that order, which would split it.", "The remaining notes are on the crystal's structure and ground state.", "r²SCAN puts the magnetic metals Cr, Fe and Co too low in energy beside many of their compounds, so one that has been made can seem unstable, most of all where that element is among its competing phases.", "r²SCAN can give a metal moments that are too large, or that the real one lacks, and can choose the wrong order."], "caution": "Some of these results are doubtful; see the notes after them.", "structure": {"cell": {"a": 4.826, "c": 23.717}, "sites": [["Nb", "3a", 0, 0, 0], ["Nb", "3a", 0, 0, 0.127], ["Nb", "3a", 0, 0, 0.5056], ["Fe", "3a", 0, 0, 0.3146], ["Fe", "3a", 0, 0, 0.8145], ["Fe", "9b", 0.1666, 0.8334, 0.3976], ["Fe", "9b", 0.1675, 0.8325, 0.8984], ["Zn", "3a", 0, 0, 0.6282]], "relaxed_in": "r²SCAN", "starting_structure": "a calculated one from the Alexandria database"}, "values": {"sites": {"Nb1": {"Vzz_1e21_V_per_m2": -2.81, "asymmetry": 0.0, "Vzz_axis": "along c (towards a neighbouring Nb)", "isotope": "93Nb", "quadrupole_coupling_size_MHz": 21.8, "highest_NQR_line_MHz": 3.63}, "Nb2": {"Vzz_1e21_V_per_m2": -0.76, "asymmetry": 0.0, "Vzz_axis": "along c (towards a neighbouring Nb)", "isotope": "93Nb", "quadrupole_coupling_size_MHz": 5.89, "highest_NQR_line_MHz": 0.982}, "Nb3": {"Vzz_1e21_V_per_m2": 3.28, "asymmetry": 0.0, "Vzz_axis": "along c (towards a neighbouring Zn)", "isotope": "93Nb", "quadrupole_coupling_size_MHz": 25.4, "highest_NQR_line_MHz": 4.23}, "Fe1": {"Vzz_1e21_V_per_m2": -7.31, "asymmetry": 0.0}, "Fe2": {"Vzz_1e21_V_per_m2": -4.82, "asymmetry": 0.0}, "Fe3": {"Vzz_1e21_V_per_m2": -5.48, "asymmetry": 0.35}, "Fe4": {"Vzz_1e21_V_per_m2": -6.52, "asymmetry": 0.26}, "Zn": {"Vzz_1e21_V_per_m2": 0.0}}}, "ground_state": {"method": "r²SCAN", "program": "dft", "energy_above_hull_meV_per_atom": 39, "magnetic_order": "ferrimagnetic"}, "notes_on_the_results": {"notes": ["By Löwdin's projections, Nb1's d orbitals hold 4.50 electrons, and dxy + dx²−y² − (dxz + dyz)/2 − dz² is −0.02, with z along the axis of Vzz; Nb2's d orbitals hold 4.43 electrons, and dxy + dx²−y² − (dxz + dyz)/2 − dz² is +0.02, with z along the axis of Vzz; Nb3's d orbitals hold 4.44 electrons, and dxy + dx²−y² − (dxz + dyz)/2 − dz² is +0.03, with z along the axis of Vzz. These counts move charge from anions to cations, so they compare only between sites with like neighbours, and to about 0.03 electron. A positive imbalance makes Vzz more positive, but uneven p orbitals, which aren't counted, often outweigh it.", "At Zn, Vzz is under 0.005 in size, and is counted as zero.", "At Fe1, Fe2, Fe3 and Fe4, a coarser mesh of k-points may change the gradient by up to a quarter, or by 0.04 × 10²¹ V/m² where it is small."]}, "run_times": {"this_property": ["r²SCAN single point with electric field gradients, 2 runs (12 atoms, spin-polarised): 53 s (500 k-points) and 94 s (1,323 k-points) on 16 vCPUs (AMD EPYC).", "r²SCAN single point (12 atoms, 500 k-points, spin-polarised): 61 s on 16 vCPUs (AMD EPYC).", "Together these used 55 vCPU-minutes."]}}